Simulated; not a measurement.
{"formula": "Cd3ZnS4", "space_group": "P-43m", "property": "self-trapping of a carrier as a small polaron", "of": {"carrier": "electron"}, "method": {"name": "r²SCAN supercell at one k-point, searched from several distortions in PBEsol, with the carrier's self-interaction avoided by taking its energy from an orbital of the distorted, neutral cell and its forces from a run with a twentieth of it", "program": "VASP 6.6.1, with our DFT code for the permittivities", "known_error": "In 34 cases in oxides and halides, of which only three were free holes, it agreed with measurement on whether a carrier traps itself."}, "notes": ["A starting distortion around a single atom was calculated for Cd and Zn, and for no other element.", "The remaining notes are on the crystal's structure and ground state.", "The gap in r²SCAN is typically 20 to 30% too narrow, by our tests."], "structure": {"cell": {"a": 5.753}, "sites": [["Cd", "3c", 0, 0.5, 0.5], ["Zn", "1a", 0, 0, 0], ["S", "4e", 0.2365, 0.2365, 0.2365]], "relaxed_in": "r²SCAN", "starting_structure": "a calculated one from the Materials Project"}, "values": {"trapping_energy_eV": 0.0}, "ground_state": {"method": "r²SCAN", "program": "our DFT code", "energy_above_hull_meV_per_atom": 13, "magnetic_order": "none"}, "notes_on_the_results": {"notes": ["The supercell has 48 atoms, and its images lie 10.0 Å apart. In that cell, at one mean-value k-point, away from Γ, VASP relaxed three starting distortions with PBEsol, in which none bound the electron, and then the likeliest of them with r²SCAN. In r²SCAN, at that k-point, the undistorted cell's lowest empty orbital is 60% on S, 31% on Cd and 9% on Zn, counting only what lies within spheres about the atoms, which would miss much of it if it is s-like.", "No self-trapped electron was found. From the likeliest starting structure it spread too far to count as localised in both functionals, even when the forces that it exerts on the atoms were artificially increased. So the trapping energy is given as 0. A large polaron, wider than the cell, isn't ruled out."]}, "run_times": {"this_property": ["Our DFT code, r²SCAN single point (8 atoms, 54 k-points): 11 s on 4 vCPUs (Intel Xeon).", "Our DFT code, r²SCAN DFPT Γ-point phonons, permittivity and Born charges with their ground state (8 atoms, 5×5×5 k-mesh, further k-points of its own for the field's response): 21 s on 16 vCPUs (AMD EPYC).", "pydefect, finite-size charge corrections: 2 s on 4 vCPUs (AMD EPYC)."]}}